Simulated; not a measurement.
{"series": "AlClI2* → AlI2* + Cl*, on the clean faces of conductors", "what_changes": "the face", "about": "These values are gathered from the members' own records, and the series may have further members that aren't given here. A pair of members is compared in the methods that have both. The methods disagree on it if two put it in opposite orders, each by more than any stated margin, and it's otherwise too close to tell if one is within that margin. Signs are counted likewise. A percentage is null where the mean size is within the margin. Agreement between methods doesn't show that they're right.", "quantities": [{"quantity": "the reaction's energy, in eV"}, {"quantity": "the barrier, as the rise from the reactants to the highest of them, the top and the products, in eV", "methods_and_checks": ["Plane-wave PAW DFT. rev-vdW-DF2 made the structures and vibrations, from starts that learned potentials proposed, and r²SCAN+rVV10, optB88-vdW and RPBE are single points on those structures. optB88-vdW is close kin to rev-vdW-DF2, so their agreement shows little, and RPBE has no dispersion, so it binds large fragments too weakly. A star marks what is adsorbed. Each fragment is alone in its cell on a clean face, where a film that grows is crowded and rough. Energies are electronic, with no zero-point energy unless they say so. Against 15 barriers of small molecules on Ru, Rh, Ir and NiAl, derived from measurements (three are those of functionals that match molecular beams, one of them RPBE), the mean absolute error was 0.41 eV (46% of the mean size) in rev-vdW-DF2, 0.50 (55%) in r²SCAN+rVV10, 0.35 (39%) in optB88-vdW and 0.16 (18%) in RPBE. On average rev-vdW-DF2 put the 7 from the gas 0.56 eV (77%) too low, the 5 splittings on the surface 0.29 eV (31%) too low and the 3 recombinations 0.28 eV (22%) too high. In rev-vdW-DF2, 29 differences between them of over 0.2 eV (0.87 on average) were 58% off, and 86% had the right sign. So rev-vdW-DF2 missed our pass mark (0.2 eV and 25%, with differences under 50% off and 85% right in sign). RPBE met it. Trends between faces are barely tested. No measured case had a halogen, a precursor or a large ligand, or was on Mo or a silicide. In all 26 whole reactions that were checked against tabulated enthalpies (of metal halides, carbonyls and RuO₄), all four methods put the way from the gaseous precursor to the film too far uphill, by a mean 1.6 to 1.9 eV a molecule (47% to 57% of the mean size). Their spread doesn't show this error, and how it's shared among the steps is unknown."], "members": [{"member": "Al₃Sc(111)", "rev-vdW-DF2": 0.32, "r²SCAN+rVV10": 0.33, "optB88-vdW": 0.3, "RPBE": 0.23}, {"member": "Al₃Ta(110)", "note": "In DFT a rough band between a minimum of the reactants and one of the products showed no saddle above both, so the top is the highest minimum on it.", "rev-vdW-DF2": 0.41, "r²SCAN+rVV10": 0.46, "optB88-vdW": 0.41, "RPBE": 0.3}, {"member": "Al₃Ti(110)", "rev-vdW-DF2": 0.18, "r²SCAN+rVV10": 0.2, "optB88-vdW": 0.17, "RPBE": 0.16}, {"member": "CoAl(110)", "note": "AlI2* is 0.52 eV higher in rev-vdW-DF2 in the lowest pose found with no bond past the usual limit.", "rev-vdW-DF2": 1.04, "r²SCAN+rVV10": 1.13, "optB88-vdW": 0.95, "RPBE": 1.1}, {"member": "D0₂₃-ZrAl₃(110)", "rev-vdW-DF2": 0.1, "r²SCAN+rVV10": 0.13, "optB88-vdW": 0.09, "RPBE": 0.08}, {"member": "IrAl(110)", "note": "Further bonds part past its top.", "rev-vdW-DF2": 0.79, "r²SCAN+rVV10": 0.85, "optB88-vdW": 0.8, "RPBE": 0.78}, {"member": "NiAl(100)", "rev-vdW-DF2": 0.3, "r²SCAN+rVV10": 0.51, "optB88-vdW": 0.29, "RPBE": 0.56}, {"member": "NiAl(110)", "note": "AlClI2* has a pose 0.20 eV lower in rev-vdW-DF2 that counts as broken, though its Al–I distance is only 3.44 Å, so its energy depends on where a bond is taken to end.", "rev-vdW-DF2": 0.42, "r²SCAN+rVV10": 0.46, "optB88-vdW": 0.4, "RPBE": 0.41}, {"member": "Ni₂Al₃(10-11)", "rev-vdW-DF2": 0.43, "r²SCAN+rVV10": 0.5, "optB88-vdW": 0.42, "RPBE": 0.39}, {"member": "RhAl(110)", "note": "AlClI2* has a pose 0.53 eV lower in rev-vdW-DF2 that counts as broken, though its Al–I distance is only 3.42 Å, so its energy depends on where a bond is taken to end. AlI2* has a pose 0.26 eV lower in rev-vdW-DF2 that counts as broken, though its Al–I distance is only 3.53 Å, so its energy depends on where a bond is taken to end. On a rigid slab the saddle has no imaginary mode, so its lowest one is left out of the rates.", "rev-vdW-DF2": 0.13, "r²SCAN+rVV10": 0.05, "optB88-vdW": 0.14, "RPBE": 0.11}, {"member": "γ-TiAl(110)", "rev-vdW-DF2": 0.16, "r²SCAN+rVV10": 0.2, "optB88-vdW": 0.15, "RPBE": 0.15}, {"member": "η₂-CuAl(001)", "rev-vdW-DF2": 0.31, "r²SCAN+rVV10": 0.48, "optB88-vdW": 0.3, "RPBE": 0.48}, {"member": "θ-CuAl₂(001)", "rev-vdW-DF2": 0.33, "r²SCAN+rVV10": 0.39, "optB88-vdW": 0.34, "RPBE": 0.34}, {"member": "θ-CuAl₂(101)", "rev-vdW-DF2": 0.17, "r²SCAN+rVV10": 0.2, "optB88-vdW": 0.14, "RPBE": 0.18}]}]}